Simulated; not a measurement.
{"material": "amorphous SiO₂/largely crystalline HfO₂ with an oxide layer of 50% Be and 50% Ti", "family": "dipole layers between amorphous silica and largely crystalline hafnia", "design": {"dopant": "Ti", "codopant": "Be", "share": 50}, "added_cations_1e14_per_cm2": {"Be": 3.63, "Ti": 3.63}, "method": "Learned potentials made this structure. NEP89 quenched the two films, and PET-MAD relaxed them, and then, with every mass set to 25 u, melted the middle of the stack at 5000 K, held it at 3200 K for 4.5 ps, cooled it to 1400 K in 9 ps and then to 100 K, and relaxed it. r²SCAN at 500 eV (PAW, Γ point, dipole correction) then relaxed it for up to 12 steps, towards 0.12 eV/Å. Atoms tagged 0 stayed where the potentials put them, and those tagged 2 moved as one body. The undoped stacks' and crystalline oxides' values were calculated beforehand in the DFT code, with the same PAW files. A threshold shift is the vacuum step of a blank, which is the same stack with a layer of HfO₂, less this stack's.", "check_against_measurements": "This method missed its check: for six elements, differences between mean shifts were 0.32 V off, where 0.25 was allowed and predicting no change gives 0.44. That supports a large change's direction, and not its size. The other quantities are unchecked. No measured shift was compared for Be. Measured with Ti alone, in other stacks: about +0.25 V for 1 nm of its oxide (Maeng et al., Applied Physics Letters 96, 082905, 2010).", "limits": "There is no silicon channel, gate metal or fixed charge, and the layer was put at the interface by hand. The potentials have no explicit long-range electrostatics. PET-MAD's energies favour large dipoles more than r²SCAN's do, so it probably exaggerates differences between layers. The slab's free faces can set its gap. The melt's height is fixed by an assumed volume for each oxide, which the added thickness mostly repeats.", "note": "This is one small glass. Its step scatters from glass to glass by 0.6 to 1.2 V, depending on the layer, so only the mean of many is a prediction. A state's shares are as the DFT code divides it among the atoms, and another division would give other shares.", "zero_of_the_shifts": "The blank only adds HfO₂ to HfO₂, which should shift nothing, yet its vacuum step lies 0.26 ± 0.05 V from that of the stack with no layer, for an unknown cause. So the zero of these shifts is unsure by about that much, and those from the blank were mostly more negative than the measured ones.", "threshold_shift_of_all_cells_V": {"mean": 0.081, "standard_error": 0.068, "cells": 128, "mean_from_the_stack_with_no_layer": 0.345}, "r2SCAN": {"vacuum_step_hafnia_less_silica_eV": -0.501, "slab_gap_eV": 2.7, "highest_filled_state_shares": {"O": 0.95, "Si": 0.0, "Hf": 0.05, "Ti": 0.0, "Be": 0.0}, "lowest_empty_state_shares": {"O": 0.18, "Si": 0.01, "Hf": 0.01, "Ti": 0.79, "Be": 0.01}, "threshold_shift_V": -0.992, "largest_force_left_eV_per_angstrom": 0.102, "dopants": {"Be": {"effective_coordination_number": 3.08, "oxygen_bond_angstrom": 1.582, "share_of_its_oxygens_on_Si": 0.2, "share_of_its_oxygens_on_Hf": 0.6}, "Ti": {"effective_coordination_number": 4.04, "oxygen_bond_angstrom": 1.841, "share_of_its_oxygens_on_Si": 0.47, "share_of_its_oxygens_on_Hf": 0.4}}, "Si_O_Si_bridges": 43, "oxygens_on_one_Si": 10, "O_O_bonds": 0}, "HSE06_on_that_structure": {"vacuum_step_hafnia_less_silica_eV": -0.542, "slab_gap_eV": 3.899}, "structure_from_the_learned_potentials": {"cell_angstrom": [10.5, 10.5, 28.0], "elements": "O Si Si O O Si Si O O Si O O Si O O O O O Si O O O O O O O O O Si O O Si O O O Si Si O O O Si O O O Si O O Si O O Si Si Si O Si O O O O Si O O Si Si Si O Si Si O O O O Hf Hf O Hf Hf O O O Hf Hf O O O O O O O O O O Hf O O O Hf Hf Hf O O O O O O Hf O Hf O O O O O O O O O Hf Hf Hf O O O Hf O O O Hf O O Hf Hf Hf O O Hf O O Hf O O Hf O Hf Ti O Be Ti O O Ti O O O O Be O Ti O Be O O O Be", "tags": "10001011111010010011000010101010111011110000100001011100011010100010011012111211221212221212222112122111222112121122222121111112121121222211112211111111111111111111", "positions_angstrom": [[10.218, 0.175, 9.685], [2.773, 7.508, 5.942], [5.548, 6.995, 6.746], [3.584, 1.217, 7.687], [2.364, 2.252, 9.942], [3.217, 6.475, 8.452], [10.123, 5.036, 10.496], [2.485, 2.685, 12.574], [3.354, 10.369, 9.865], [2.363, 9.361, 10.658], [7.628, 2.614, 9.015], [2.497, 7.604, 7.541], [1.559, 2.802, 11.248], [8.548, 8.969, 5.784], [0.393, 4.509, 6.52], [1.21, 8.641, 9.706], [6.854, 7.806, 7.258], [10.115, 5.268, 8.883], [3.562, 1.366, 9.291], [4.349, 5.753, 12.066], [9.142, 8.653, 8.354], [6.147, 5.694, 5.984], [2.276, 0.732, 5.554], [8.913, 0.657, 7.321], [0.995, 4.259, 10.887], [10.33, 0.14, 5.176], [0.191, 1.942, 11.551], [8.212, 4.478, 7.228], [0.027, 0.383, 11.258], [4.796, 1.503, 5.404], [8.873, 4.209, 11.142], [2.027, 4.667, 6.474], [3.359, 8.382, 11.458], [9.105, 10.311, 11.968], [4.988, 2.06, 9.676], [0.05, 9.358, 8.774], [6.065, 3.174, 9.191], [1.411, 10.193, 11.705], [7.75, 6.182, 12.763], [1.925, 6.576, 12.54], [6.69, 4.342, 6.685], [7.545, 0.778, 5.06], [4.416, 7.71, 5.79], [2.776, 3.269, 6.064], [7.62, 0.377, 11.271], [5.593, 3.934, 7.827], [2.401, 5.958, 5.506], [9.656, 5.201, 7.336], [9.346, 6.672, 6.725], [7.636, 1.935, 11.605], [8.824, 0.057, 5.789], [9.956, 3.092, 15.496], [0.34, 6.839, 12.642], [10.187, 6.489, 11.183], [1.202, 10.078, 5.882], [2.55, 5.073, 7.962], [4.798, 6.534, 8.106], [10.367, 8.286, 13.104], [2.919, 6.416, 10.006], [6.364, 1.635, 5.817], [6.348, 4.135, 10.457], [6.475, 1.238, 7.4], [7.454, 3.54, 11.518], [3.366, 1.736, 6.171], [7.773, 1.135, 8.383], [0.888, 9.844, 7.472], [3.191, 6.748, 11.563], [8.456, 7.984, 7.05], [6.737, 3.186, 5.572], [8.701, 3.652, 14.533], [7.575, 0.138, 9.666], [1.851, 8.677, 5.288], [4.492, 3.508, 18.761], [4.57, 2.268, 22.514], [10.076, 2.332, 18.727], [8.136, 3.689, 18.565], [1.061, 8.991, 18.824], [2.818, 1.12, 22.938], [7.886, 5.839, 18.039], [5.974, 1.292, 15.445], [2.816, 10.185, 21.41], [6.322, 10.184, 21.409], [5.175, 6.925, 18.319], [4.569, 3.521, 20.932], [0.016, 7.826, 17.69], [6.321, 8.811, 22.879], [9.819, 8.81, 22.89], [8.08, 8.773, 20.927], [3.191, 1.171, 15.348], [2.817, 6.372, 22.939], [6.129, 9.909, 19.192], [4.569, 0.796, 21.123], [9.817, 4.93, 21.415], [8.069, 6.049, 21.119], [6.32, 1.119, 22.937], [2.906, 10.147, 19.227], [6.284, 6.038, 16.86], [4.569, 7.518, 22.511], [3.104, 6.192, 17.469], [1.061, 8.772, 20.927], [8.071, 3.523, 20.93], [4.52, 4.755, 17.166], [4.755, 9.633, 14.55], [1.015, 3.284, 14.985], [1.068, 0.8, 21.122], [2.816, 4.932, 21.417], [4.568, 6.046, 21.124], [0.998, 3.764, 18.739], [6.29, 4.22, 19.295], [6.32, 3.56, 22.885], [9.899, 10.034, 19.307], [8.071, 0.799, 21.118], [6.317, 8.022, 15.998], [4.499, 9.743, 17.064], [1.068, 3.521, 20.935], [2.815, 8.812, 22.878], [6.319, 6.371, 22.937], [8.071, 2.266, 22.512], [6.319, 4.933, 21.414], [6.393, 0.383, 17.461], [4.57, 8.771, 20.927], [9.724, 1.552, 15.83], [9.832, 4.919, 19.25], [2.96, 0.757, 17.425], [1.096, 10.465, 17.35], [4.833, 1.685, 18.017], [9.694, 4.005, 16.844], [8.07, 7.518, 22.51], [1.264, 5.347, 17.346], [9.815, 3.558, 22.888], [6.324, 3.26, 14.963], [9.56, 0.672, 17.653], [1.066, 7.519, 22.511], [2.876, 4.735, 19.307], [9.816, 6.367, 22.939], [9.819, 10.18, 21.412], [9.819, 1.115, 22.94], [1.066, 6.047, 21.123], [4.521, 8.668, 18.894], [7.995, 9.09, 14.23], [2.456, 2.56, 18.012], [9.769, 6.099, 17.35], [2.819, 3.561, 22.89], [1.068, 2.266, 22.517], [8.624, 5.565, 14.206], [6.927, 3.852, 16.735], [4.634, 0.567, 15.07], [2.693, 2.75, 14.385], [2.672, 7.652, 18.778], [10.33, 5.731, 13.729], [5.94, 5.8, 13.019], [3.739, 7.323, 16.034], [4.311, 3.463, 14.61], [6.65, 3.836, 12.912], [6.477, 10.097, 12.046], [9.174, 9.138, 13.234], [8.08, 9.86, 16.831], [6.216, 9.134, 13.589], [8.635, 6.653, 15.7], [4.73, 8.52, 15.846], [7.731, 1.686, 18.121], [5.653, 7.595, 13.085], [6.245, 5.429, 14.818], [7.752, 8.683, 15.8]]}, "structure_after_r2SCAN": {"cell_angstrom": [10.5, 10.5, 28.0], "elements": "O Si Si O O Si Si O O Si O O Si O O O O O Si O O O O O O O O O Si O O Si O O O Si Si O O O Si O O O Si O O Si O O Si Si Si O Si O O O O Si O O Si Si Si O Si Si O O O O Hf Hf O Hf Hf O O O Hf Hf O O O O O O O O O O Hf O O O Hf Hf Hf O O O O O O Hf O Hf O O O O O O O O O Hf Hf Hf O O O Hf O O O Hf O O Hf Hf Hf O O Hf O O Hf O O Hf O Hf Ti O Be Ti O O Ti O O O O Be O Ti O Be O O O Be", "tags": "10001011111010010011000010101010111011110000100001011100011010100010011012111211221212221212222112122111222112121122222121111112121121222211112211111111111111111111", "positions_angstrom": [[10.224, 0.21, 9.65], [2.773, 7.508, 5.942], [5.548, 6.995, 6.746], [3.584, 1.217, 7.687], [2.448, 2.45, 9.948], [3.217, 6.475, 8.452], [10.125, 5.187, 10.498], [2.477, 2.97, 12.608], [3.306, 10.507, 9.864], [2.342, 9.484, 10.644], [7.655, 2.638, 8.985], [2.497, 7.604, 7.541], [1.604, 2.993, 11.238], [8.548, 8.969, 5.784], [0.393, 4.509, 6.52], [1.22, 8.694, 9.717], [6.854, 7.806, 7.258], [10.115, 5.268, 8.883], [3.576, 1.479, 9.286], [4.412, 6.009, 12.011], [9.142, 8.653, 8.354], [6.147, 5.694, 5.984], [2.276, 0.732, 5.554], [8.913, 0.657, 7.321], [1.002, 4.443, 10.918], [10.33, 0.14, 5.176], [0.248, 2.091, 11.437], [8.212, 4.478, 7.228], [0.038, 0.53, 11.204], [4.796, 1.503, 5.404], [8.849, 4.431, 11.174], [2.027, 4.667, 6.474], [3.385, 8.525, 11.388], [9.12, 10.574, 11.98], [5.034, 2.09, 9.674], [0.05, 9.358, 8.774], [6.106, 3.21, 9.2], [1.391, 10.308, 11.692], [7.649, 6.792, 12.728], [1.902, 6.803, 12.498], [6.69, 4.342, 6.685], [7.545, 0.778, 5.06], [4.416, 7.71, 5.79], [2.776, 3.269, 6.064], [7.61, 0.589, 11.34], [5.593, 3.934, 7.827], [2.401, 5.958, 5.506], [9.656, 5.201, 7.336], [9.346, 6.672, 6.725], [7.557, 2.159, 11.678], [8.824, 0.057, 5.789], [9.999, 3.704, 15.6], [0.304, 7.062, 12.531], [10.2, 6.699, 11.052], [1.202, 10.078, 5.882], [2.55, 5.073, 7.962], [4.798, 6.534, 8.106], [10.269, 8.471, 13.039], [2.895, 6.48, 9.998], [6.364, 1.635, 5.817], [6.347, 4.223, 10.428], [6.475, 1.238, 7.4], [7.426, 3.779, 11.573], [3.366, 1.736, 6.171], [7.773, 1.135, 8.383], [0.888, 9.844, 7.472], [3.183, 6.914, 11.525], [8.456, 7.984, 7.05], [6.737, 3.186, 5.572], [8.666, 4.174, 14.693], [7.576, 0.245, 9.741], [1.851, 8.677, 5.288], [4.467, 4.256, 18.846], [4.554, 3.03, 22.581], [10.074, 3.036, 18.866], [8.122, 4.435, 18.663], [1.046, 9.698, 18.885], [2.802, 1.882, 23.005], [7.899, 6.54, 17.971], [5.949, 1.927, 15.578], [2.8, 10.947, 21.478], [6.306, 10.946, 21.476], [5.216, 7.692, 18.312], [4.553, 4.283, 20.999], [0.003, 8.531, 17.735], [6.305, 9.573, 22.946], [9.804, 9.572, 22.957], [8.064, 9.535, 20.994], [3.201, 1.782, 15.428], [2.801, 7.134, 23.006], [6.104, 10.66, 19.288], [4.553, 1.558, 21.19], [9.801, 5.692, 21.482], [8.053, 6.811, 21.186], [6.304, 1.881, 23.004], [2.909, 10.875, 19.289], [6.243, 6.653, 16.892], [4.553, 8.28, 22.578], [3.081, 6.928, 17.524], [1.045, 9.534, 20.994], [8.056, 4.285, 20.997], [4.49, 5.476, 17.222], [4.802, 10.27, 14.585], [1.048, 3.874, 15.036], [1.052, 1.562, 21.189], [2.8, 5.694, 21.484], [4.552, 6.808, 21.191], [0.974, 4.484, 18.807], [6.266, 5.018, 19.343], [6.305, 4.322, 22.952], [9.887, 10.727, 19.383], [8.055, 1.561, 21.186], [6.349, 8.679, 15.902], [4.527, 10.448, 17.114], [1.052, 4.283, 21.002], [2.799, 9.574, 22.946], [6.303, 7.133, 23.005], [8.055, 3.028, 22.58], [6.303, 5.695, 21.481], [6.372, 1.165, 17.596], [4.554, 9.533, 20.994], [9.777, 2.168, 15.943], [9.821, 5.665, 19.293], [2.938, 1.487, 17.511], [1.089, 11.18, 17.453], [4.793, 2.421, 18.135], [9.773, 4.635, 16.943], [8.055, 8.28, 22.577], [1.275, 6.061, 17.374], [9.799, 4.32, 22.956], [6.362, 3.84, 15.048], [9.547, 1.406, 17.789], [1.05, 8.281, 22.578], [2.858, 5.482, 19.366], [9.8, 7.129, 23.006], [9.803, 10.942, 21.48], [9.803, 1.877, 23.007], [1.051, 6.809, 21.19], [4.524, 9.394, 18.973], [8.068, 9.635, 14.318], [2.43, 3.292, 18.063], [9.809, 6.786, 17.337], [2.803, 4.323, 22.957], [1.052, 3.028, 22.584], [8.586, 6.038, 14.152], [6.868, 4.493, 16.836], [4.642, 1.165, 15.18], [2.708, 3.296, 14.402], [2.682, 8.382, 18.84], [10.252, 5.897, 13.519], [5.917, 6.311, 13.05], [3.723, 8.038, 16.086], [4.32, 4.043, 14.609], [6.739, 4.275, 12.963], [6.52, 10.262, 12.143], [9.178, 9.451, 13.27], [8.01, 10.603, 16.932], [6.199, 9.443, 13.778], [8.86, 7.099, 15.569], [4.713, 9.218, 15.92], [7.731, 2.438, 18.238], [5.33, 7.983, 13.343], [6.329, 5.967, 14.852], [7.721, 9.523, 15.86]]}, "run_times": ["melt and quench of 2 cells with the learned potential PET-MAD, 64 runs (164 atoms): 2,217 to 6,527 s each on 4 vCPUs (AMD EPYC, Intel Xeon).", "r²SCAN relaxation, 128 runs (164 atoms): 104 to 839 s each on 16 vCPUs (AMD EPYC, Intel Xeon).", "HSE06 single point, 4 runs (164 atoms): 380 to 562 s each on 16 vCPUs (AMD EPYC)."]}